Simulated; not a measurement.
{"formula": "CoSb3", "space_group": "Im-3", "property": "relaxed structure and ground state", "method": {"name": "LAK", "program": "VASP 6.6.1", "in_general": "The crystal is relaxed with density functional theory in VASP, a plane-wave PAW code, using LAK, a meta-GGA functional, with spin. DFT starts from a learned potential's guess (PET-MAD or PET-OMat) where that lies near the starting structure, and from the starting structure too where the guess goes far. A few collinear magnetic orders are tried wherever a moment survives, and the relaxation keeps the starting symmetry unless such an order lowers it. All this is at 0 K, for perfectly ordered crystals, without zero-point energy, spin–orbit coupling, a Hubbard U or long-range dispersion forces. VASP gives the energies, forces and stresses, and our own optimiser moves the atoms and the cell, with the stress corrected for the finite cutoff."}, "values": {"volume_Å3_per_atom": 24.74, "density_g_per_cm3": 7.12, "formation_energy_eV_per_atom": 0.005, "band_gap_eV": 0.38, "least_direct_gap_eV": 0.38, "magnetic_order": "none"}, "structure": {"cell": {"a": 9.25}, "sites": [["Co", "8c", 0.25, 0.25, 0.25], ["Sb", "24g", 0, 0.1576, 0.3348]], "relaxed_in": "LAK", "starting_structure": "a measured one from the Crystallography Open Database", "before_relaxation": {"space_group": "Im-3", "cell": {"a": 9.035}, "sites": [["Co", "8c", 0.25, 0.25, 0.25], ["Sb", "24g", 0, 0.1602, 0.3351]]}}, "measured": ["Measured at an unlisted temperature: a = 9.035 Å (Acta Chemica Scandinavica A 28, 99, 1974; COD 9015513). The relaxed volume is 7.3% larger. In the measured cell, the relaxed fractional coordinates put every atom within 0.03 Å of its measured place."], "notes_on_the_results": {"notes": ["Relaxed CoSb₃: space group Im-3, 16 atoms in the primitive cell, 24.74 Å³ per atom, 7.12 g/cm³", "Neighbours: Co has 6 Sb at 2.59 Å [octahedron, angles 86 to 94°]. Sb has 2 Co at 2.59 Å (127° apart) and 2 Sb at 2.92 and 3.06 Å.", "Formation energy: 0.005 eV per atom, from ferromagnetic fcc Co (space group Fm-3m; LAK puts this form 66 meV per atom lower than hcp Co) and rhombohedral Sb (space group R-3m).", "Magnetism: no moments survive from a start with parallel spins.", "Band gap (LAK): 0.38 eV, direct, at Γ."]}, "run_times": {"this_calculation": ["VASP, LAK single point, 2 runs (16 atoms): 13 min (4×4×4 k-mesh) and 14 min (3×3×3 k-mesh, spin-polarised, light settings) on 4 vCPUs (AMD EPYC).", "The learned potential PET-OMat, finite-difference Hessian to precondition DFT's relaxation (16 atoms): 12 s on 4 vCPUs (AMD EPYC).", "VASP, LAK relaxation (16 atoms, 3×3×3 k-mesh, 4 steps): 9.2 min on 16 vCPUs (AMD EPYC).", "VASP, LAK single point with band energies (16 atoms, 4×4×4 k-mesh, bands at 37 k-points): 12 min on 16 vCPUs (AMD EPYC).", "Together these used 7.6 vCPU-hours."]}}